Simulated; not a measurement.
{"formula": "In2Se3", "space_group": "Imm2", "property": "Pockels effect", "method": {"name": "r²SCAN perturbation theory for χ⁽²⁾, the Raman tensors and the Born charges, and r²SCAN+rVV10 finite displacements for the vibrations at Γ, in a clamped cell at 0 K and at low optical frequency", "program": "The DFT code, with our own scripts for combining those by Veithen, Gonze and Ghosez's formula", "known_error": "The error of these figures isn't known, since our tests against measurement counted no such run."}, "caution": "The crystal's structure or ground state is in some doubt; see the notes after the results.", "structure": {"cell": {"a": 4.084, "b": 12.31, "c": 5.777}, "sites": [["In", "4d", 0, 0.1584, 0], ["Se", "2a", 0, 0, 0.2767], ["Se", "4d", 0, 0.3473, 0.2102]], "relaxed_in": "r²SCAN+rVV10", "starting_structure": "a guess, made by putting other elements into another crystal's structure, and relaxing or resizing it with learned potentials"}, "values": {"largest_r_pm_per_V": null, "largest_n3r_pm_per_V": null, "largest_n3r_over_the_permittivity_along_the_field_pm_per_V": null}, "ground_state": {"method": "r²SCAN+rVV10", "program": "dft", "energy_above_hull_meV_per_atom": 14, "magnetic_order": "none"}, "notes_on_the_results": {"notes": ["This run failed a check, so its figures are only in these notes, as calculated, and aren't given as values. In r²SCAN+rVV10 the least direct gap is only 0.70 eV, just under our limit of 0.7 eV, below which a response of third order depends strongly on the gap, and may not be converged.", "The electrons' response keeps r²SCAN's own gap, which is about 0.7 eV on its k-mesh, though a mesh can miss the band edges. The cell is clamped, as above its acoustic resonances, so the part that a piezoelectric strain adds is left out.", "r in pm/V, with its electrons' and its ions' parts in brackets, and x, y and z along a, b and c: r₅₁ = +16.8 (+7.25, +9.54), r₁₃ = +8.35 (+7.08, +1.28), r₃₃ = +3.61 (+3.45, +0.17), r₄₂ = −3.00 (−2.94, −0.06), r₂₃ = −2.83 (−2.89, +0.06), and symmetry gives the rest.", "The largest coefficient for any polarisation of the light and direction of the field is 17.9 pm/V, for light polarised at θ = 46° from z and φ = 0° from x, and a field at θ = 70° from z and φ = 0° from x. The clamped permittivity along that field is 15.9.", "Of that coefficient, taken as positive, the electrons give +8.64 pm/V and the ions +9.21. The ions' largest part comes from the vibration at 32 cm⁻¹ (+9.88 pm/V, with its kinetic energy 87% on Se and 13% on In). An assumed error of 0.06 eV/Å² in the force constants could change the largest r by about 1.96 pm/V.", "The electrons' refractive index n at low frequency is 2.667 for light polarised along a, 2.658 along b and 2.634 along c. A field E changes the refractive index n by −n³rE/2.", "The product n³r reaches 333 pm/V, for about the same light and field as r.", "The ratio of n³r to the clamped permittivity along the field reaches 23.2 pm/V, for light polarised at θ = 51° from z and φ = 0° from x, and a field at θ = 39° from z and φ = 0° from x. There n is 2.654, the clamped permittivity is 12.4, and r is 15.3 pm/V, of which the electrons give +8.83 pm/V and the ions +6.50. The ions' largest part comes from the vibration at 32 cm⁻¹ (+6.46 pm/V, with its kinetic energy 87% on Se and 13% on In).", "The remaining notes are on the crystal's structure and ground state.", "The crystal lies 14 meV per atom above another structure of this formula, one built by analogy with a form of In₂S₃, in space group I4_1/amd.", "Another structure of this formula, a measured one (COD 2106380) in space group P6_1, lies 10 meV per atom below the crystal.", "At its size, the gap in r²SCAN+rVV10 is typically 20 to 40% too narrow, by our tests, and can be under half the real one."]}, "run_times": {"this_property": ["r²SCAN DFPT Raman tensors and χ⁽²⁾ with their ground state (5 atoms, 72 k-points, 576-point k-mesh for the density and further k-points of its own for the field's response): 3.2 min on 16 vCPUs (AMD EPYC).", "r²SCAN+rVV10 finite-difference Γ-point phonons with their ground state (5 atoms, 243 k-points): 37 s on 16 vCPUs (AMD EPYC).", "r²SCAN DFPT permittivity and Born charges with their ground state (5 atoms, 243 k-points, further k-points of its own for the field's response): 41 s on 16 vCPUs (AMD EPYC).", "Together these used 72 vCPU-minutes."]}}